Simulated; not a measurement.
{"formula": "Mg2Ti3O8", "space_group": "P6_3mc", "property": "point defect", "of": {"defect": "Cl on O's site", "site": ["O", "6c", 0.1634, 0.8366, 0.2713]}, "method": {"name": "r²SCAN supercell at one k-point, searched from several starting structures in PBEsol, corrected for its size, and set against HSE06's band edges", "program": "VASP 6.6.1, with our DFT code for the band edges and the permittivity, and pydefect 0.10.1 for the correction"}, "notes": ["Only the nearest neighbours are listed, so longer bonds may be left out. In such a compound of Ti, HSE06's gap may be too wide as well as too narrow, and the levels' depths err with it. The edges' error also passes into the formation energies of charged states, and of those with a shallow or localised carrier.", "The remaining notes are on the crystal's structure and ground state.", "In a wide-gap oxide of Ti, V, Nb, Ta, Mo or W, the gap in r²SCAN is typically 0 to 15% below the measured edge of absorption, by our tests."], "caution": "Some of these results are doubtful; see the notes after them.", "structure": {"cell": {"a": 5.915, "c": 9.341}, "sites": [["Mg", "2b", "1/3", "2/3", 0], ["Mg", "2b", "1/3", "2/3", 0.3931], ["Ti", "6c", 0.1628, 0.8372, 0.6726], ["O", "2a", 0, 0, 0.0649], ["O", "2b", "1/3", "2/3", 0.7856], ["O", "6c", 0.1634, 0.8366, 0.2713], ["O", "6c", 0.4811, 0.5189, 0.5503]], "relaxed_in": "r²SCAN", "starting_structure": "a calculated one from the Materials Project"}, "values": {"host_band_gap_eV": 4.39, "stable_charges": [1, 0], "further_charges_may_be_stable": true, "transition_levels": [{"charges": "+1/0", "above_valence_band_eV": 3.59, "below_conduction_band_eV": 0.8, "kind": "electron localised at the defect"}], "formation_energy_with_fermi_level_at_valence_band_top_eV": {"+1": -2.64, "0": 0.95}, "formation_energy_with_fermi_level_in_mid_gap_eV": -0.44, "growth_for_these_energies": {"favours_the_defect": "most", "chemical_potentials_from_elements_at_0_K_eV": {"Cl": -2.06, "O": -3.85}, "in_equilibrium_with": ["the phases into which the crystal would decompose, in its place", "solid MgTi₂O₅ from the Materials Project", "solid MgTiO₃ from the Materials Project", "solid MgCl₂ from the Materials Project", "solid Mg₁₁Ti₂₅O₆₀ from the Materials Project"]}, "unpaired_electrons": {"+1": 0, "0": 1}, "capture_of_a_carrier": {"charge_before": 0, "captures": "hole", "zero_phonon_line_eV": 3.59, "relaxation_energy_eV": 0.73, "mean_phonon_energy_meV": 75, "huang_rhys_factor": 9.7, "classical_barrier_to_nonradiative_capture_eV": 2.79, "emission_peak_if_radiative_eV": 2.86, "emission_width_at_300_K_eV": 0.58}}, "ground_state": {"method": "r²SCAN", "program": "our DFT code", "energy_above_hull_meV_per_atom": 48, "magnetic_order": "none"}, "notes_on_the_results": {"notes": ["Charges from +1 to −1 were calculated, in a supercell of 78 atoms whose images lie 10.2 Å apart. There, at one mean-value k-point, away from Γ, VASP relaxed twelve defect structures with PBEsol, and then, with r²SCAN, the best at each charge that the defect held. A relaxation stops, often at its first step in the second functional, once it is predicted to gain under 4 meV more in the first or 8 meV in the second, and that gain is counted. One that runs out of steps may have up to 50 meV left. The size correction (after Kumagai and Oba) uses a static permittivity of 8 to 83 by axis. Of three sites it is on the one that is lowest at a charge of +1, by 0.01 and 0.27 eV in PBEsol. Its other charges were started only there, and on another site its levels may differ. Of the four sites that O has, only three were calculated.", "Aligned by the mean electrostatic potential, HSE06's valence-band top lies 0.69 eV below r²SCAN's, and its conduction-band bottom 0.55 eV above r²SCAN's, whose gap is 3.15 eV with the supercell's settings. Unless it is said below, a deep level stays put while those edges move, so its depth changes by that edge's shift.", "At the level (+1/0) the electron is localised on a single Ti (one with 6 O neighbours). Its energy is taken from the orbital that it fills, in the distorted cell with that orbital empty, since r²SCAN would spread it out, and moves with the conduction-band bottom from r²SCAN to HSE06. It isn't known whether the defect can turn negative, since no starting structure put a second electron into the first one's distortion.", "At a charge of +1, it has 1 Mg at 2.34 Å, 2 Ti at 2.41 Å and 3 O at 2.76 to 2.86 Å, where O had 2 Ti at 1.91 Å and 1 Mg at 2.08 Å, and lies 0.5 Å off the site. At a charge of 0 the defect has the localised electron. 46% of its orbital is on one Ti, with 27% in all on two more Ti nearby. The first Ti's 6 bonds to O, of 1.92 to 2.04 Å, lengthen by between 0.01 and 0.06 Å.", "These energies put the crystal 48 meV per atom above its competing phases of other formulas, so it is taken as level with them, which narrows the chemical potentials' range or fixes them.", "At a charge of 0 the defect can capture a hole from the valence-band top, which frees 3.59 eV. The atoms then move, by 0.9 amu^½ Å in mass-weighted distance, and give 0.73 eV to phonons, so the emission peaks at 2.86 eV. Of that relaxation, 0.42 eV is the correction for the cell's size, mostly for the ions' polarisation beyond it. The motion and its forces are only those within the cell. By the forces that set off that motion, the phonons' mean energy is 75 meV, and so the Huang–Rhys factor is 9.7. That makes the band 0.55 eV wide at half its height in the cold, and 0.58 eV at 300 K. The two states' parabolas cross 2.8 eV up, which is the classical barrier to capture without light. Any error in HSE06's gap passes into these energies. Stiff modes rule the phonons' mean energy, so the Huang–Rhys factor is a lower bound. The hole is taken from its band's edge, though by this method it first traps itself in this crystal, by 0.96 eV, which would lower the zero-phonon line by as much. In our tests in GaN, this method's emission peaks were 0.15 to 0.9 eV too low.", "At a charge of −1 the extra electrons spread widely from each of the search's usual starting structures that settled in PBEsol, whose conduction band lies too low. So four distorted starting structures were relaxed again at a k-point where that band lies 0.14 eV higher. None gave a settled structure with those electrons localised in the gap. A DX centre isn't ruled out.", "By this method an electron also traps itself in the perfect crystal, by 0.52 eV, so no more than the rest of its depth binds it to the defect.", "Cl₂ and O₂ are taken as no richer than at 1000 K and 1 bar, and all else is at 0 K. With the Fermi level less than 2.64 eV above the valence-band top its energy is below zero, so it would form until it had pushed the Fermi level back. The supercell's shape and volume were held, and the strain around this Cl reaches its images, so the formation energies may be too high or too low.", "The remaining notes are on the crystal's structure and ground state.", "Learned potentials relaxed some other structures of this formula and put them higher, and DFT didn't calculate them, so one may still be lower."], "on_the_method": {"known_error": "Twenty donors' levels were 0.15 eV from measured ones on average, but the seven deeper than 0.1 eV were 0.4 off and the worst 1.4; formation energies were 0.5 eV off for Schottky and Frenkel pairs, nearly all in halides, and a like calculation of neutral oxygen vacancies was 0.8 eV off."}}, "run_times": {"this_property": ["Our DFT code, r²SCAN single point (26 atoms, 48 k-points): 7 s on 4 vCPUs (Intel Xeon 6975P-C).", "Our DFT code, HSE06 single point with band energies (26 atoms, 32 k-points, bands at 1 k-point): 62 s on 16 vCPUs (AMD EPYC).", "Our DFT code, r²SCAN single point with band energies (26 atoms, 75 k-points, bands at 4 k-points): 15 s on 4 vCPUs (Intel Xeon 6975P-C).", "Our DFT code, r²SCAN DFPT Γ-point phonons, permittivity and Born charges with their ground state (26 atoms, 48 k-points, further k-points of its own for the field's response): 72 s on 16 vCPUs (AMD EPYC).", "pydefect, finite-size charge corrections, 17 runs: 2 s each on 4 vCPUs (Intel Xeon), summing to 34 s.", "Its runs, timed or not, include those on the perfect crystal, and any on an element, but not those behind its hull of competing phases."]}}